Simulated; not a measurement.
{"formula": "Li2Sc2TiS6", "space_group": "C2/m", "property": "electric field gradients and quadrupole couplings", "method": {"name": "r²SCAN", "program": "dft", "known_error": "In our tests on 74 crystals, 83 quadrupole couplings of various elements lay typically 10% from the measured ones, and within 25% four times in five, though small ones can be far off."}, "notes": ["The gradients are for atoms at rest. Vzz is the tensor's principal value of largest size. A coupling is the size of eQVzz/h, for the isotope's tabulated quadrupole moment Q (Stone, IAEA, INDC(NDS)-0833, 2021). A site's number counts its element's sites in the structure's order.", "The remaining notes are on the crystal's structure and ground state.", "The gap in r²SCAN is typically 20 to 30% too narrow, by our tests."], "values": {"sites": {"Li": {"Vzz_1e21_V_per_m2": -0.031, "asymmetry": 0.29, "isotope": "7Li", "quadrupole_coupling_size_MHz": 0.03, "highest_NQR_line_MHz": 0.015}, "Sc": {"Vzz_1e21_V_per_m2": 0.6, "asymmetry": 0.34, "Vzz_axis": "towards a neighbouring S", "isotope": "45Sc", "quadrupole_coupling_size_MHz": 3.22, "highest_NQR_line_MHz": 0.681}, "Ti": {"Vzz_1e21_V_per_m2": -1.4, "asymmetry": 0.37, "isotope": "49Ti", "quadrupole_coupling_size_MHz": 8.38, "highest_NQR_line_MHz": 1.77}, "S1": {"Vzz_1e21_V_per_m2": 1.19, "asymmetry": 0.17, "isotope": "33S", "quadrupole_coupling_size_MHz": 2.0, "highest_NQR_line_MHz": 1.01}, "S2": {"Vzz_1e21_V_per_m2": 2.53, "asymmetry": 0.47, "isotope": "33S", "quadrupole_coupling_size_MHz": 4.25, "highest_NQR_line_MHz": 2.2}}}, "structure": {"cell": {"a": 6.299, "b": 10.823, "c": 6.431, "beta": 108.58}, "sites": [["Li", "4g", 0, 0.1653, 0], ["Sc", "4h", 0, 0.3334, 0.5], ["Ti", "2c", 0, 0, 0.5], ["S", "4i", 0.2402, 0, 0.2679], ["S", "8j", 0.2354, 0.1608, 0.7335]], "relaxed_in": "r²SCAN", "starting_structure": "a calculated one from the Alexandria database"}, "ground_state": {"method": "r²SCAN", "program": "dft", "energy_above_hull_meV_per_atom": 24, "magnetic_order": "none"}, "run_times": {"this_property": ["r²SCAN single point with electric field gradients (11 atoms, 192 k-points): 13 s on 4 vCPUs (Intel Xeon)."]}}